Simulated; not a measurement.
{"formula": "NiPtZn3Sn2", "space_group": "P6_3/mmc", "property": "electric field gradients and quadrupole couplings", "method": {"name": "r²SCAN", "program": "our DFT code", "known_error": "These runs use's own PAW data, which differ from the ground state's."}, "notes": ["The gradients are for atoms at rest. Vzz is the tensor's principal value of largest size. A coupling is the size of eQVzz/h, for the isotope's tabulated quadrupole moment Q (Stone, IAEA, INDC(NDS)-0833, 2021). A site's number counts its element's sites in the structure's order.", "Spin–orbit coupling is left out, which can move the gradients at and beside Pt and Sn. In our tests it moved some heavy elements' by next to nothing, and Bi's in Bi₂Se₃ by over half.", "We haven't compared a gradient at Pt with measurement, so the known error doesn't cover it."], "caution": "Some of these results are doubtful; see the notes after them.", "structure": {"cell": {"a": 4.224, "c": 15.436}, "sites": [["Ni", "2c", "1/3", "2/3", 0.25], ["Pt", "2a", 0, 0, 0], ["Zn", "2d", "1/3", "2/3", 0.75], ["Zn", "4e", 0, 0, 0.1716], ["Sn", "4f", "1/3", "2/3", 0.0797]], "relaxed_in": "r²SCAN", "starting_structure": "a calculated one, made by putting other elements into a structure from the Materials Project or the Crystallography Open Database and relaxing it with the learned potential PET-OMat"}, "values": {"sites": {"Ni": {"Vzz_1e21_V_per_m2": 1.1, "asymmetry": 0.0, "isotope": "61Ni", "quadrupole_coupling_size_MHz": 4.3, "highest_NQR_line_MHz": 2.15}, "Pt": {"Vzz_1e21_V_per_m2": -7.33, "asymmetry": 0.0, "Vzz_axis": "along c (towards a neighbouring Zn)"}, "Zn1": {"Vzz_1e21_V_per_m2": 9.93, "asymmetry": 0.0, "isotope": "67Zn", "quadrupole_coupling_size_MHz": 29.3, "highest_NQR_line_MHz": 8.79}, "Zn2": {"Vzz_1e21_V_per_m2": -3.84, "asymmetry": 0.0, "isotope": "67Zn", "quadrupole_coupling_size_MHz": 11.3, "highest_NQR_line_MHz": 3.4}, "Sn": {"Vzz_1e21_V_per_m2": -5.11, "asymmetry": 0.0}}}, "ground_state": {"method": "r²SCAN", "program": "our DFT code", "energy_above_hull_meV_per_atom": 7, "magnetic_order": "none"}, "notes_on_the_results": {"notes": ["By Löwdin's projections in our DFT code, Pt's d orbitals hold 9.10 electrons, and dxy + dx²−y² − (dxz + dyz)/2 − dz² is −0.01, with z along the axis of Vzz. These counts move charge from anions to cations, so they compare only between sites with like neighbours, and to about 0.03 electron. A positive imbalance makes Vzz more positive, but uneven p orbitals, which aren't counted, often outweigh it.", "The gradient at Pt is what is left of large parts that cancel.", "The gradient at Ni is less sure than the known error says. In our repeats of gradients over 0.3 × 10²¹ V/m² that passed our other checks, our DFT code's and VASP's sizes differed by over a quarter at 17 of 48 sites of Ni, against 4% of the sites of most other elements.", "At Ni, Zn1, Zn2 and Sn, a coarser mesh of k-points may change the gradient by up to a quarter, or by 0.04 × 10²¹ V/m² where it is small."]}, "run_times": {"this_property": ["Our DFT code, r²SCAN single point with electric field gradients (14 atoms, 1,125 k-points): 46 s on 4 vCPUs (Intel Xeon).", "Our DFT code, r²SCAN single point with electric field gradients on a coarser k-mesh as a check (14 atoms, 576 k-points): 42 s on 4 vCPUs (Intel Xeon).", "Our DFT code, r²SCAN single point (14 atoms, 576 k-points): 50 s on 4 vCPUs (AMD EPYC).", "Together these used 9.2 vCPU-minutes."]}}